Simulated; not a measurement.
{"formula": "BaIn2(P2O7)2", "space_group": "C2/c", "property": "pair of antisites", "of": {"defect": "Ba and In on each other's sites", "charge": 0}, "method": {"name": "r²SCAN supercell, relaxed in a fixed cell", "program": "dft", "known_error": "It wasn't checked against measurement; in our tests larger cells changed it by up to 0.52 eV, and may change it by more where the two atoms aren't neighbours or leave their sites."}, "notes": ["Only the neutral defect was calculated, though in a crystal with a gap a charged one may cost less.", "An element's sites are numbered in the order in which the structure lists them.", "The remaining notes are on the crystal's structure and ground state.", "The gap in r²SCAN is typically 20 to 30% too narrow, by our tests."], "structure": {"cell": {"a": 10.946, "b": 10.685, "c": 9.914, "beta": 103.54}, "sites": [["Ba", "4c", 0.25, 0.25, 0], ["In", "4a", 0, 0, 0], ["In", "4e", 0, 0.4462, 0.25], ["P", "8f", 0.0559, 0.309, 0.5605], ["P", "8f", 0.2245, 0.0449, 0.3002], ["O", "8f", 0.0158, 0.1785, 0.5941], ["O", "8f", 0.0373, 0.402, 0.9017], ["O", "8f", 0.0683, 0.3198, 0.4129], ["O", "8f", 0.1347, 0.0863, 0.1666], ["O", "8f", 0.1637, 0.0143, 0.418], ["O", "8f", 0.187, 0.4386, 0.2143], ["O", "8f", 0.1905, 0.3301, 0.6639]], "relaxed_in": "r²SCAN", "starting_structure": "a calculated one from the Materials Project"}, "values": {"energy_to_exchange_two_nearby_atoms_eV": null}, "ground_state": {"method": "r²SCAN", "program": "dft", "energy_above_hull_meV_per_atom": 0, "magnetic_order": "none"}, "notes_on_the_results": {"notes": ["Its energy isn't settled. Of the 24 atoms over 5.0 Å away, it moves 5 by more than the 0.5 Å that is allowed. The largest such move is O's 1.05 Å, so the supercell may be too small for it, or the crystal unstable. In a supercell of 84 atoms that repeats every 10.7 Å, the calculation gave 4.03 eV for the exchange of Ba–In1 (3.82 Å). A lone swap's energy in this crystal may be very different, so nothing here counts as a value. A learned potential (PET-OMat) gave DFT its first guess."]}, "run_times": {"this_property": ["The learned potential PET-OMat, relaxations of a supercell with an antisite pair (84 atoms, 3 defect positions): 3.1 min on 16 vCPUs (Intel Xeon).", "r²SCAN relaxation in a fixed cell, 4 runs (84 atoms, 6 k-points): from 47 s (8 steps) to 76 s (7 steps) on 16 vCPUs (Intel Xeon), summing to 3.7 min.", "r²SCAN single point, 9 runs: from 19 s (42 atoms, 36 k-points) to 67 s (84 atoms, 6 k-points, spin-polarised) on 16 vCPUs (Intel Xeon), summing to 6.9 min.", "r²SCAN single point (42 atoms, 12 k-points): 22 s on 4 vCPUs (Intel Xeon).", "Together these used 3.7 vCPU-hours.", "Its runs, timed or not, include those on the perfect crystal."]}}